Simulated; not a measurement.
{"material": "amorphous In₁₁Ag₇Se₅₂Te₃₀", "nominal_atomic_percent": {"Ag": 7.0, "In": 11.0, "Se": 52.0, "Te": 30.0}, "how_its_cells_were_made": "The learned potential PET-MAD-S 1.6 cooled 6 melts of about 100 atoms (starting temperature 900 to 1000 K) at 6.7 to 7.5 K/ps, under 1 GPa and with its pressure corrected to DFT's, to 45% of their starting temperature, and then to 300 K in a few ps. VASP, in r²SCAN+rVV10 without spin, then relaxed each glass's atoms and volume at 0 K. The melts were cooled under a load, which was chosen to bring six trial glasses near their measured densities. So fast a quench leaves more disorder than a real glass has, and the composition may really crystallise or unmix.", "cell": "Number 6 of 6. One cell's values scatter about the glass's.", "atoms_in_the_cell": {"Ag": 7, "In": 11, "Se": 52, "Te": 30}, "structure": {"method": "A learned potential's quench, last relaxed in r²SCAN+rVV10 by our DFT code.", "cubic_cell_side_angstrom": 14.531, "positions_angstrom": {"Ag": [[0.88, 13.95, 0.88], [9.6, 12.23, 10.03], [4.39, 8.64, 14.53], [0.31, 11.39, 13.32], [4.07, 12.84, 7.21], [0.52, 10.23, 7.61], [13.53, 6.38, 5.31]], "In": [[7.47, 10.2, 4.53], [0.05, 5.9, 12.24], [0.51, 4.04, 2.21], [5.02, 5.26, 9.13], [7.3, 2.93, 14.47], [6.06, 12.32, 2.19], [7.25, 8.57, 11.44], [11.02, 9.72, 12.37], [3.85, 0.98, 3.14], [12.44, 14.12, 12.4], [0.07, 3.12, 5.77]], "Se": [[11.45, 9.09, 9.86], [12.58, 4.21, 6.96], [12.1, 5.57, 9.82], [2.27, 5.52, 0.57], [8.61, 11.82, 2.82], [10.2, 8.82, 3.99], [4.12, 4.1, 5.53], [8.34, 5.22, 10.65], [2.92, 4.62, 7.57], [4.29, 5.46, 11.61], [5.5, 13.85, 9.05], [5.13, 11.52, 4.5], [8.75, 7.35, 9.69], [6.44, 2.43, 12.08], [0.74, 13.97, 7.84], [7.95, 1.08, 3.26], [4.85, 14.28, 1.08], [3.05, 11.11, 13.77], [7.3, 10.97, 10.27], [0.98, 9.97, 2.27], [6.13, 8.08, 3.85], [9.21, 4.72, 0.45], [13.23, 9.41, 13.77], [11.85, 13.44, 9.58], [11.51, 2.08, 12.1], [7.61, 6.59, 2.82], [0.94, 2.63, 9.9], [9.79, 1.05, 6.78], [7.66, 4.86, 4.42], [5.68, 7.6, 8.12], [8.7, 9.93, 0.66], [13.02, 0.2, 0.44], [0.29, 3.23, 12.63], [1.83, 1.96, 1.46], [9.08, 8.23, 13.39], [0.77, 7.23, 14.39], [5.08, 3.87, 0.89], [8.08, 9.9, 7.08], [11.52, 13.44, 1.77], [11.98, 5.73, 12.15], [1.0, 7.01, 10.08], [1.14, 5.1, 4.5], [1.51, 14.46, 3.99], [5.45, 3.12, 3.08], [3.38, 2.43, 10.59], [11.39, 11.68, 6.42], [7.31, 4.05, 8.87], [0.82, 9.11, 11.09], [12.79, 11.66, 2.59], [7.97, 0.67, 11.74], [9.73, 1.76, 10.59], [13.28, 1.92, 3.81]], "Te": [[4.53, 8.0, 11.85], [12.48, 3.06, 9.32], [2.35, 8.44, 3.71], [8.62, 0.58, 0.79], [5.99, 2.55, 6.37], [3.4, 8.4, 7.35], [5.45, 14.44, 5.46], [10.19, 12.4, 12.71], [12.82, 5.32, 0.99], [2.75, 2.47, 13.08], [0.52, 13.39, 11.41], [6.31, 10.67, 14.42], [11.15, 6.03, 3.95], [2.56, 11.9, 1.62], [13.51, 10.63, 9.89], [1.96, 1.91, 7.54], [2.66, 14.06, 13.1], [8.96, 12.27, 7.33], [5.49, 12.54, 11.19], [9.46, 14.02, 4.61], [11.03, 3.14, 4.08], [3.98, 6.92, 2.03], [11.09, 9.09, 6.36], [12.16, 0.16, 7.32], [11.04, 3.12, 1.07], [9.41, 5.64, 6.13], [1.68, 12.69, 5.84], [12.04, 9.42, 1.59], [13.79, 9.1, 5.52], [3.02, 10.74, 8.68]]}}, "density": {"method": "The volume that VASP's r²SCAN+rVV10 gave after the learned potential's quench.", "known_error": "It was about 4% under the measured density in 32 chalcogenide glasses and films.", "g_per_cm3": 5.39}, "thermal_conductivity": {"method": "Calculated by the harmonic theory of Allen and Feldman, in r²SCAN+rVV10 without spin, by our plane-wave PAW DFT code. That relaxed the cell's atoms again at its volume, to 0.003 eV/Å, and found its force constants by perturbation theory, at 420 eV and Γ. They were interpolated to 4×4×4 wavevectors. The long-ranged forces of the Born charges are left out in this cell, where the filled and empty levels at that k-point, which may be a defect's, lie within 0.5 eV, and the levels there are smeared by 0.05 eV. A mode's diffusivity sums its couplings to the others by the heat flux, and we gave that sum's delta function a Gaussian's standard deviation of 0.31 meV, which is four spacings of the lower half of the modes. The modes have Bose–Einstein statistics, and the structure is frozen at every temperature. Anharmonicity, the long free paths of sound waves, any electrons' heat and a film's interfaces are left out.", "known_error": "It usually reads low, and it failed its check on changes. For about 35 chalcogenide glasses and films at room temperature, it gave a median of about 0.75 of the measured value, and 0.6 to 1.15 for eight in ten. Most bulk selenides read about 0.7, as did Ge₂Sb₂Te₅, the best-measured film, while one laboratory's films and two Te-rich glasses mostly read high. It followed the changes among bulk Ge–Ga–Se glasses, but among like tellurides it did worse than assuming none. Other temperatures are unchecked, and many such glasses soften or crystallise below 600 K.", "at_300_k_w_per_m_k": 0.144, "along_x_y_and_z_at_300_k_w_per_m_k": [0.151, 0.13, 0.149], "by_temperature_w_per_m_k": {"100 K": 0.134, "150 K": 0.14, "200 K": 0.142, "250 K": 0.143, "300 K": 0.144, "400 K": 0.144, "500 K": 0.144, "600 K": 0.145}}, "run_times": ["r²SCAN+rVV10 relaxation, perturbation theory and Allen–Feldman sums in our DFT code (100 atoms): 4,455 s on 16 vCPUs (AMD EPYC)."]}